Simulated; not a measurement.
{"material": "amorphous Al₀.₇Y₀.₃O₁.₅ on GaN", "family": "amorphous insulators on GaN and silicon carbide", "design": {"channel": "GaN", "host": "Al", "guest": "Y", "share": 0.3, "nitrogen": 0}, "what": "one cell of amorphous Al₀.₇Y₀.₃O₁.₅", "formula": "Al32Y14O69", "method": "Quenched from the melt with the learned potential PET-MAD, which also gave the vibrations, and relaxed with its cell in r²SCAN (our DFT code). The gap with vibrations is from one snapshot, so its difference from the gap at rest is noisy. A gap is at Γ. It passes over one filled level for every 20 anions, and up to as many empty ones that are spread over fewer than ten atoms. Our DFT code is version 0.2.0, and VASP is version 6.6.1, in our patched build r10. PET-MAD gives forces in two ways, as the gradient of its energy and by a quicker direct prediction, which needn't agree with it. This cell was quenched with the gradient, and the glasses in the method's own check against measurements with the direct forces. The optical permittivity is from r²SCAN in VASP.", "check_against_measurements": {"summary": "Barriers for holes were compared with 18 photoemission values from three groups, mostly of simple oxides on GaN. A change of insulator within one group's values was 0.63 eV off, against 1.03 eV for predicting no change, but among the metal oxides alone it was hardly better than predicting no change. Barriers for electrons failed the same check (1.6 eV off, no better than no change), and oxynitrides, the interface's own dipole and the other properties are unchecked.", "properties": {"barrier for holes": {"bar": "missed, with an error in a change of 0.63 eV, where 0.5 was allowed and predicting no change gives 1.03", "least_change_taken_as_resolved": "0.65 eV"}}, "failed": {"barrier for electrons": "an error in a change of 1.63 eV, against a bar of 0.50 and 1.60 for predicting no change"}}, "known_limit": "Against 12 measured cases on GaN and SiC, ten of this method's conduction edges were within about 0.8 eV, as often high as low. MgO's was about 3 eV too low, and that of an oxide of Al and Ti 1.5 eV too high. So a change in the barrier for electrons between insulators was no better than predicting none.", "caveats": ["By our own rule, a cell is partly crystallised if its cations' strongest Bragg peak is over half a perfect crystal's. Glassy ones have 0.15 to 0.4 of it, and some lie between.", "The hybrid's gaps of these glasses can miss those of real films by about 2 eV either way. Silica's is 9.9 eV against a measured 8.9 (Afanas'ev and Stesmans, 2000), and MgO's barriers on GaN are 2.3 eV for holes and 0.1 for electrons, against a measured 1.2 and 2.8 (Supardan and colleagues, 2019)."], "quench_ps": 13.8, "partly_crystallised": false, "density_g_cm3": 3.894, "optical_permittivity_zz": 3.132, "gap_ev": {"r2scan": 4.441, "hse06": 5.486, "dielectric_dependent_pbe0": 6.9, "dielectric_dependent_pbe0_with_vibrations": 6.631}, "cations": {"Al": {"anions_around": 4.531, "median_bond_angstrom": 1.807}, "Y": {"anions_around": 7.357, "median_bond_angstrom": 2.346}}, "largest_force_left_ev_angstrom": 0.031, "structure_from_learned_potential": {"lattice_angstrom": [[11.121, 0.0, 0.0], [0.0, 11.121, 0.0], [0.0, 0.0, 11.121]], "sites_fractional": [["O", 0.5732, 0.7582, 0.8535], ["O", 0.183, 0.5591, 0.5468], ["O", 0.1832, 0.981, 0.1104], ["O", 0.7342, 0.5735, 0.7499], ["Al", 0.145, 0.9936, 0.4832], ["O", 0.7069, 0.3294, 0.8672], ["O", 0.5966, 0.2499, 0.1767], ["Al", 0.7338, 0.333, 0.2182], ["Y", 0.1391, 0.343, 0.9821], ["Al", 0.2798, 0.772, 0.35], ["O", 0.0193, 0.7021, 0.0904], ["Al", 0.5329, 0.0516, 0.7792], ["Al", 0.1364, 0.5927, 0.1466], ["O", 0.6899, 0.3595, 0.3792], ["Al", 0.8409, 0.3807, 0.9403], ["O", 0.7347, 0.7096, 0.3243], ["Al", 0.9586, 0.2616, 0.7084], ["Y", 0.6124, 0.5341, 0.3496], ["Al", 0.6961, 0.2853, 0.714], ["Al", 0.2328, 0.7063, 0.6081], ["O", 0.2059, 0.6519, 0.2836], ["O", 0.4953, 0.1752, 0.8908], ["O", 0.3594, 0.8038, 0.6834], ["O", 0.9873, 0.7752, 0.8648], ["Al", 0.9559, 0.648, 0.948], ["Al", 0.2639, 0.9436, 0.7021], ["O", 0.8732, 0.7292, 0.5898], ["O", 0.7716, 0.7828, 0.0476], ["O", 0.0027, 0.5144, 0.2155], ["O", 0.1519, 0.9581, 0.8255], ["O", 0.2568, 0.6755, 0.05], ["Al", 0.8717, 0.0149, 0.4285], ["O", 0.9013, 0.0002, 0.2749], ["Y", 0.303, 0.5091, 0.3879], ["Y", 0.6541, 0.1704, 0.0038], ["O", 0.1532, 0.3765, 0.3928], ["Y", 0.4161, 0.3589, 0.8334], ["Al", 0.1207, 0.5333, 0.7831], ["O", 0.7832, 0.8766, 0.7849], ["O", 0.9604, 0.3288, 0.853], ["O", 0.4934, 0.5485, 0.7696], ["O", 0.6013, 0.7249, 0.5933], ["O", 0.2249, 0.0689, 0.5976], ["O", 0.6333, 0.1442, 0.6942], ["Al", 0.8205, 0.3029, 0.4542], ["Y", 0.6171, 0.0537, 0.5046], ["O", 0.2015, 0.9037, 0.3625], ["O", 0.9936, 0.9882, 0.5161], ["O", 0.9946, 0.5155, 0.6749], ["O", 0.8008, 0.0269, 0.0402], ["Y", 0.9475, 0.1399, 0.1445], ["Y", 0.3205, 0.0843, 0.9548], ["Al", 0.6475, 0.8165, 0.729], ["Y", 0.1498, 0.8327, 0.9908], ["O", 0.7099, 0.4885, 0.1823], ["Y", 0.8454, 0.6266, 0.1765], ["O", 0.9635, 0.1043, 0.7415], ["O", 0.386, 0.0614, 0.2372], ["O", 0.363, 0.3037, 0.2636], ["O", 0.2407, 0.4389, 0.8249], ["Al", 0.228, 0.217, 0.6581], ["Al", 0.2344, 0.0135, 0.2515], ["O", 0.2036, 0.1967, 0.815], ["Al", 0.0728, 0.4399, 0.541], ["O", 0.5613, 0.9082, 0.1307], ["O", 0.3216, 0.2741, 0.0216], ["O", 0.0917, 0.2988, 0.6225], ["O", 0.0886, 0.2795, 0.1927], ["O", 0.7573, 0.9029, 0.4577], ["O", 0.3579, 0.299, 0.634], ["O", 0.4991, 0.6916, 0.039], ["O", 0.3635, 0.874, 0.952], ["O", 0.8147, 0.289, 0.0705], ["Al", 0.4936, 0.1836, 0.2851], ["Al", 0.4655, 0.8166, 0.5616], ["Al", 0.8496, 0.5772, 0.6384], ["Al", 0.2094, 0.2622, 0.2947], ["O", 0.1584, 0.852, 0.5981], ["O", 0.4797, 0.9082, 0.4345], ["Al", 0.0791, 0.1002, 0.8446], ["Y", 0.738, 0.9083, 0.2177], ["O", 0.4799, 0.4482, 0.0014], ["Al", 0.3779, 0.3982, 0.1196], ["O", 0.1964, 0.67, 0.7613], ["Al", 0.7503, 0.7408, 0.4851], ["O", 0.1741, 0.1199, 0.354], ["O", 0.795, 0.1443, 0.47], ["O", 0.8763, 0.2804, 0.288], ["Al", 0.4827, 0.9351, 0.2707], ["Y", 0.3713, 0.6802, 0.8577], ["O", 0.7288, 0.5642, 0.5224], ["Al", 0.761, 0.9057, 0.9414], ["O", 0.3771, 0.0319, 0.7684], ["O", 0.3452, 0.7128, 0.4817], ["Y", 0.9667, 0.8801, 0.6938], ["O", 0.2289, 0.4614, 0.1286], ["O", 0.6086, 0.9755, 0.9116], ["O", 0.4344, 0.542, 0.232], ["O", 0.0638, 0.1455, 0.9902], ["Al", 0.3874, 0.6706, 0.1464], ["O", 0.0618, 0.5345, 0.9296], ["O", 0.4997, 0.2084, 0.4446], ["O", 0.8285, 0.3108, 0.6299], ["Al", 0.0057, 0.3816, 0.299], ["Al", 0.5188, 0.849, 0.9886], ["Al", 0.481, 0.331, 0.5413], ["O", 0.3894, 0.801, 0.2416], ["O", 0.5605, 0.9312, 0.6607], ["O", 0.5909, 0.3795, 0.6479], ["Y", 0.6281, 0.5732, 0.9382], ["O", 0.6056, 0.0458, 0.3006], ["O", 0.8338, 0.5416, 0.9777], ["O", 0.9417, 0.4178, 0.4501], ["O", 0.4731, 0.4799, 0.4834], ["Al", 0.6069, 0.5468, 0.6484]]}, "structure_after_r2scan": {"lattice_angstrom": [[11.28, -0.225, -0.066], [-0.225, 11.107, 0.029], [-0.066, 0.029, 10.937]], "sites_fractional": [["O", 0.5761, 0.7563, 0.8534], ["O", 0.1835, 0.5591, 0.556], ["O", 0.1974, 0.9758, 0.0981], ["O", 0.7312, 0.5716, 0.751], ["Al", 0.1438, 0.9907, 0.476], ["O", 0.7058, 0.3296, 0.8713], ["O", 0.5926, 0.257, 0.1768], ["Al", 0.7345, 0.3355, 0.2191], ["Y", 0.1405, 0.3383, 0.9829], ["Al", 0.2793, 0.7717, 0.3476], ["O", 0.0258, 0.7021, 0.0884], ["Al", 0.5317, 0.0511, 0.7789], ["Al", 0.1385, 0.5874, 0.1427], ["O", 0.6933, 0.3605, 0.381], ["Al", 0.8403, 0.3818, 0.9427], ["O", 0.7364, 0.7105, 0.3238], ["Al", 0.9536, 0.2583, 0.7126], ["Y", 0.6148, 0.5328, 0.3457], ["Al", 0.6941, 0.288, 0.7168], ["Al", 0.2327, 0.7096, 0.6113], ["O", 0.2073, 0.6459, 0.2847], ["O", 0.496, 0.1736, 0.8943], ["O", 0.3587, 0.8057, 0.6817], ["O", 0.9893, 0.7671, 0.8576], ["Al", 0.9617, 0.6417, 0.9464], ["Al", 0.2641, 0.9454, 0.6966], ["O", 0.874, 0.7294, 0.5888], ["O", 0.7691, 0.784, 0.0505], ["O", 0.0033, 0.5128, 0.2119], ["O", 0.1538, 0.9593, 0.8213], ["O", 0.2601, 0.6698, 0.0488], ["Al", 0.871, 0.0159, 0.4311], ["O", 0.8963, 0.0019, 0.2753], ["Y", 0.3057, 0.5114, 0.3976], ["Y", 0.652, 0.1677, 0.0081], ["O", 0.1521, 0.3764, 0.3956], ["Y", 0.4121, 0.3576, 0.8345], ["Al", 0.1223, 0.5359, 0.7859], ["O", 0.7846, 0.8785, 0.7843], ["O", 0.9565, 0.3254, 0.8588], ["O", 0.4933, 0.5456, 0.7678], ["O", 0.6016, 0.7258, 0.5908], ["O", 0.2208, 0.0722, 0.5922], ["O", 0.6337, 0.1444, 0.6953], ["Al", 0.8217, 0.304, 0.4557], ["Y", 0.6195, 0.0558, 0.5043], ["O", 0.2028, 0.9016, 0.3568], ["O", 0.9952, 0.9839, 0.5117], ["O", 0.9922, 0.519, 0.6792], ["O", 0.7968, 0.0288, 0.0405], ["Y", 0.94, 0.1426, 0.143], ["Y", 0.3224, 0.0815, 0.9539], ["Al", 0.6477, 0.819, 0.7276], ["Y", 0.1592, 0.8239, 0.9797], ["O", 0.7137, 0.4914, 0.1795], ["Y", 0.8531, 0.6308, 0.1791], ["O", 0.9649, 0.1013, 0.7423], ["O", 0.3887, 0.0629, 0.2338], ["O", 0.3612, 0.3038, 0.2679], ["O", 0.2428, 0.4463, 0.8261], ["Al", 0.2205, 0.2195, 0.6537], ["Al", 0.2377, 0.0132, 0.2443], ["O", 0.204, 0.1979, 0.8143], ["Al", 0.07, 0.4425, 0.5461], ["O", 0.5607, 0.9112, 0.1285], ["O", 0.3208, 0.2728, 0.0218], ["O", 0.0854, 0.3004, 0.6265], ["O", 0.0836, 0.2811, 0.1931], ["O", 0.7548, 0.9035, 0.4617], ["O", 0.3493, 0.3055, 0.6266], ["O", 0.4993, 0.6918, 0.0409], ["O", 0.3669, 0.8695, 0.9444], ["O", 0.8116, 0.2896, 0.0741], ["Al", 0.4923, 0.187, 0.2858], ["Al", 0.4663, 0.8165, 0.5613], ["Al", 0.8475, 0.5777, 0.6417], ["Al", 0.2064, 0.2653, 0.2937], ["O", 0.1595, 0.8513, 0.5935], ["O", 0.4809, 0.909, 0.4325], ["Al", 0.0811, 0.0969, 0.846], ["Y", 0.7336, 0.9055, 0.2198], ["O", 0.4757, 0.4532, 0.0017], ["Al", 0.3769, 0.3994, 0.1224], ["O", 0.1962, 0.6769, 0.7691], ["Al", 0.7487, 0.7403, 0.4873], ["O", 0.174, 0.1169, 0.3449], ["O", 0.8008, 0.1443, 0.4752], ["O", 0.8744, 0.2816, 0.2904], ["Al", 0.4829, 0.9388, 0.2679], ["Y", 0.3738, 0.6697, 0.8586], ["O", 0.7267, 0.5651, 0.5224], ["Al", 0.7581, 0.9068, 0.9414], ["O", 0.3776, 0.0365, 0.7614], ["O", 0.3444, 0.7116, 0.4811], ["Y", 0.9666, 0.88, 0.693], ["O", 0.2295, 0.4567, 0.1311], ["O", 0.6092, 0.9747, 0.9079], ["O", 0.4339, 0.5421, 0.2355], ["O", 0.0618, 0.14, 0.9931], ["Al", 0.3884, 0.6695, 0.1478], ["O", 0.0656, 0.5307, 0.9358], ["O", 0.5007, 0.208, 0.4475], ["O", 0.8268, 0.3131, 0.634], ["Al", 0.0063, 0.3818, 0.2999], ["Al", 0.5181, 0.848, 0.9854], ["Al", 0.4786, 0.3304, 0.5422], ["O", 0.3883, 0.8021, 0.2394], ["O", 0.5597, 0.9302, 0.6612], ["O", 0.5873, 0.3758, 0.6523], ["Y", 0.6305, 0.5752, 0.9418], ["O", 0.6062, 0.0519, 0.2989], ["O", 0.8368, 0.542, 0.9775], ["O", 0.9431, 0.4215, 0.4508], ["O", 0.48, 0.4839, 0.4893], ["Al", 0.6031, 0.5443, 0.6448]]}, "run_times": ["r²SCAN and HSE06 on the channel's crystal in our DFT code (4 atoms): 11 s on 16 vCPUs (Intel Xeon).", "melt and quench of the insulator on the channel with PET-MAD, 10 runs (302 atoms): 1,193 to 2,043 s each on 16 vCPUs (AMD EPYC).", "r²SCAN relaxation of the stack in our DFT code, 10 runs (392 atoms): 319 to 809 s each on 16 vCPUs (AMD EPYC, Intel Xeon).", "melt, quench and vibrations of the glass with PET-MAD, on its energy's gradient, 6 runs (115 atoms): 2,266 to 3,329 s each on 4 vCPUs (AMD EPYC, Intel Xeon).", "r²SCAN relaxation of the glass in our DFT code, 6 runs (115 atoms): 130 to 375 s each on 16 vCPUs (Intel Xeon).", "levels of the glass in our DFT code, once with HSE06 and twice with dielectric-dependent PBE0, 6 runs (115 atoms): 246 to 623 s each on 16 vCPUs (Intel Xeon)."]}